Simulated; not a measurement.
{"formula": "CuSbAsO6", "space_group": "C2/c", "property": "magnetic ground state among collinear orders", "method": {"name": "r²SCAN", "program": "dft", "known_error": "On insulators without a U in our tests, it told rightly whether a magnet has a net moment or is an antiferromagnet in 124 of 135, missed measured ordered moments by 0.4 μB on average, and gave an order to 9 of 22 that really have none. Its competing phases and elements may have used any of our builds. Put on one zero, their energies agreed within 0.13 meV per atom in nine of ten, but about one magnetic run in fifty ended in another state."}, "notes": ["The moments are spins alone, and a site's is that within a sphere whose radius is about 0.4 of its atom's shortest bond.", "A label such as O3 counts that element's sites, in the structure's order.", "The values with spin–orbit coupling rest on a further run, with no atom moved and the spins started along c. All the others leave it out."], "caution": "Some of these results are doubtful; see the notes after them.", "structure": {"cell": {"a": 4.913, "b": 8.832, "c": 9.001, "beta": 90.98}, "sites": [["Cu", "4a", 0, 0, 0], ["Sb", "4e", 0, 0.3048, 0.25], ["As", "4e", 0, 0.6349, 0.25], ["O", "8f", 0.1507, 0.482, 0.3631], ["O", "8f", 0.1675, 0.2213, 0.862], ["O", "8f", 0.1917, 0.1447, 0.37]], "relaxed_in": "r²SCAN", "starting_structure": "a calculated one from the Alexandria database"}, "values": {"magnetic_order": "antiferromagnetic", "kind_of_order_is_decided_in_this_method": true, "net_moment_μB_per_formula_unit": 0.0, "site_moments_μB": {"Cu": [0.71, -0.71], "O3": [0.06, -0.06], "O1": [0.04, -0.04]}, "with_spin_orbit": {"sizes_of_spin_moments_μB": {"Cu": 0.71}}, "without_it_on_the_same_k_points": {"sizes_of_spin_moments_μB": {"Cu": 0.71}}, "list_of_orders_from_another_structure_or_filling": [{"order": "spins opposed in half of the Cu–Cu pairs at 4.44 Å and 2/3 at 4.99 Å", "energy_meV_per_magnetic_atom": -9.9}, {"order": "spins opposed in all of the Cu–Cu pairs at 4.44 Å and 2/3 at 4.99 Å", "energy_meV_per_magnetic_atom": -8.8}, {"order": "parallel spins", "energy_meV_per_magnetic_atom": 0}, {"order": "spins opposed in none of the Cu–Cu pairs at 4.44 Å and 2/3 at 4.99 Å", "energy_meV_per_magnetic_atom": 2.1}, {"order": "the ground state's order (spins opposed in all of the Cu–Cu pairs at 4.44 Å and none at 4.99 Å)", "energy_meV_per_magnetic_atom": 92}]}, "ground_state": {"method": "r²SCAN", "program": "dft", "energy_above_hull_meV_per_atom": 62}, "notes_on_the_results": {"notes": ["By their coarse meshes of k-points, the list's energies can be several meV off.", "The runs in the list of orders had another structure, spin state or filling of the orbitals than the ground state, so their energies don't measure the coupling of its spins.", "The crystal's relaxation began in space group P-31c with 18 atoms in the primitive cell, and didn't keep that symmetry.", "Spins are opposed in all of the Cu–Cu pairs at 4.50 Å and in none at 4.91 Å. The spins form alternating (001) layers, 4.5 Å apart.", "This is the lowest state found from 13 collinear starts. The list's distances and energies, per Cu, are from rougher runs with fewer k-points, on the structure to which parallel spins first relaxed. With the two compared states relaxed and with the full k-points, this state lies 4.7 meV per Cu below parallel spins. The order that is lowest in the list ends 1.5 meV per Cu above this one. The list leaves out further states, from −3.6 up. In the list, the states at 0 and +92 are metals.", "This order ends lower than in the list, after a relaxation that strains the crystal by up to 2.1% and shifts atoms by up to 0.33 Å.", "Parallel spins gain 218 meV per Cu on leaving the crystal's symmetry, under which the electrons share a degenerate level's orbitals equally. That comes from filling some of those orbitals rather than others, together with the distortion, and mostly from the filling if the atoms hardly move. The comparison of the orders allows for it.", "Without a U, the gap in r²SCAN of a compound with moments on an open d shell can be several times too narrow."]}}